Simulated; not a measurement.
{"material": "amorphous Sb₂₉Ge₂₀Si₂₀Te₃₁", "nominal_atomic_percent": {"Ge": 20.0, "Sb": 29.0, "Si": 20.0, "Te": 31.0}, "how_its_cells_were_made": "A learned potential (a NEP) cooled 6 melts of about 99 atoms (starting temperature 1200 K) at 0.7 K/ps, under 0.3 GPa, and another, PET-MAD, annealed them. VASP, in r²SCAN+rVV10 without spin, then relaxed each glass's atoms and volume at 0 K. The melts were cooled under a load, which was chosen to bring six trial glasses near their measured densities. So fast a quench leaves more disorder than a real glass has, and the composition may really crystallise or unmix.", "cell": "Number 3 of 6. One cell's values scatter about the glass's.", "atoms_in_the_cell": {"Ge": 20, "Sb": 30, "Si": 20, "Te": 32}, "structure": {"method": "A learned potential's quench, last relaxed in r²SCAN+rVV10 by our DFT code.", "cubic_cell_side_angstrom": 14.701, "positions_angstrom": {"Ge": [[9.4, 2.66, 3.27], [11.54, 7.71, 5.89], [3.69, 2.8, 4.92], [1.46, 3.76, 12.88], [0.38, 7.26, 3.86], [8.33, 9.14, 3.31], [4.21, 10.59, 4.91], [14.32, 3.62, 2.69], [14.18, 2.38, 13.67], [6.27, 2.66, 8.08], [3.63, 4.68, 3.36], [4.35, 5.93, 8.05], [12.02, 11.79, 7.15], [1.9, 3.91, 1.82], [14.61, 1.22, 2.92], [11.54, 4.23, 6.96], [12.29, 1.46, 12.25], [9.66, 1.7, 5.62], [1.84, 11.91, 13.79], [0.5, 0.74, 0.52]], "Sb": [[1.03, 8.58, 1.62], [2.82, 6.68, 4.95], [13.09, 9.82, 8.87], [5.89, 9.77, 13.57], [14.22, 13.24, 14.09], [8.9, 3.53, 7.45], [4.38, 8.48, 3.29], [12.3, 1.81, 6.18], [11.28, 1.59, 1.56], [10.39, 0.18, 13.85], [3.7, 3.2, 7.55], [12.97, 5.46, 8.87], [6.84, 5.73, 13.18], [13.51, 12.07, 1.96], [3.02, 1.5, 1.1], [7.43, 11.82, 0.25], [12.74, 3.94, 0.58], [6.3, 7.59, 0.6], [13.11, 14.47, 10.3], [11.15, 7.71, 8.52], [9.76, 10.24, 14.44], [4.2, 0.15, 10.89], [6.03, 4.56, 2.07], [10.36, 6.22, 1.24], [8.34, 9.63, 12.01], [11.6, 11.18, 4.5], [12.91, 14.21, 4.0], [8.43, 14.07, 6.35], [7.28, 5.34, 4.55], [3.34, 10.23, 10.57]], "Si": [[11.62, 0.71, 8.4], [11.53, 5.52, 4.95], [10.04, 2.12, 9.38], [7.07, 2.22, 2.73], [9.95, 9.3, 5.03], [8.57, 0.58, 10.3], [4.82, 9.84, 7.13], [1.17, 11.04, 2.59], [7.61, 11.39, 2.82], [10.43, 13.46, 7.93], [6.66, 7.85, 4.39], [8.74, 8.26, 1.13], [7.15, 0.39, 8.43], [5.33, 13.72, 8.85], [6.7, 8.53, 6.63], [4.16, 5.36, 10.37], [2.2, 14.2, 9.38], [13.8, 5.26, 4.37], [13.65, 8.9, 12.74], [9.72, 5.09, 3.5]], "Te": [[1.72, 4.78, 10.48], [4.18, 12.55, 12.5], [6.0, 1.57, 4.95], [8.82, 4.21, 0.02], [5.86, 11.2, 9.1], [13.88, 8.89, 5.55], [1.99, 0.8, 4.48], [9.06, 6.92, 11.98], [1.63, 5.69, 14.64], [7.88, 1.02, 12.69], [9.63, 12.95, 10.3], [12.29, 10.67, 11.52], [4.45, 7.27, 11.9], [11.11, 3.6, 11.14], [3.75, 2.57, 13.36], [2.94, 8.41, 8.08], [3.5, 14.12, 7.16], [14.1, 13.32, 6.55], [5.67, 12.54, 4.03], [6.87, 6.7, 8.32], [0.22, 4.88, 6.63], [0.56, 1.39, 9.5], [13.12, 9.11, 0.56], [9.65, 12.89, 3.19], [1.75, 11.43, 5.04], [13.32, 6.63, 11.99], [1.12, 11.98, 9.78], [8.63, 10.14, 7.03], [6.99, 0.32, 1.22], [1.52, 9.4, 12.87], [6.09, 3.66, 10.59], [3.16, 11.97, 1.33]]}}, "density": {"method": "The volume that VASP's r²SCAN+rVV10 gave after the learned potential's quench.", "known_error": "It was about 4% under the measured density in 32 chalcogenide glasses and films.", "g_per_cm3": 5.1}, "thermal_conductivity": {"method": "Calculated by the harmonic theory of Allen and Feldman, in r²SCAN+rVV10 without spin, by our plane-wave PAW DFT code. That relaxed the cell's atoms again at its volume, to 0.003 eV/Å, and found its force constants by perturbation theory, at 300 eV and Γ. They were interpolated to 4×4×4 wavevectors, with the long-ranged forces of the Born charges. A mode's diffusivity sums its couplings to the others by the heat flux, and we gave that sum's delta function a Gaussian's standard deviation of 0.37 meV, which is four spacings of the lower half of the modes. The modes have Bose–Einstein statistics, and the structure is frozen at every temperature. Anharmonicity, the long free paths of sound waves, any electrons' heat and a film's interfaces are left out.", "known_error": "It usually reads low, and it failed its check on changes. For about 35 chalcogenide glasses and films at room temperature, it gave a median of about 0.75 of the measured value, and 0.6 to 1.15 for eight in ten. Most bulk selenides read about 0.7, as did Ge₂Sb₂Te₅, the best-measured film, while one laboratory's films and two Te-rich glasses mostly read high. It followed the changes among bulk Ge–Ga–Se glasses, but among like tellurides it did worse than assuming none. Other temperatures are unchecked, and many such glasses soften or crystallise below 600 K.", "at_300_k_w_per_m_k": 0.148, "along_x_y_and_z_at_300_k_w_per_m_k": [0.135, 0.142, 0.166], "by_temperature_w_per_m_k": {"100 K": 0.137, "150 K": 0.143, "200 K": 0.146, "250 K": 0.147, "300 K": 0.148, "400 K": 0.148, "500 K": 0.149, "600 K": 0.149}}, "dielectric_response": {"method": "Perturbation theory in r²SCAN+rVV10 by our DFT code, on one shifted k-point, with the ions' part from the harmonic modes at Γ. One soft mode can dominate that part in a cell.", "known_error": "These weren't checked against measurements, and defect levels in a quenched cell's gap can inflate them. In 99 chalcogenide cells the electronic constant was a median 6% above that of a method in VASP, and the static one 9%. In this cell, the program warned that the k-points may be too few for this response.", "electronic_dielectric_constant": 18.2, "static_dielectric_constant": 29.8, "mean_born_charges_e": {"Ge": 0.89, "Sb": 0.69, "Si": 0.81, "Te": -1.71}}, "run_times": ["r²SCAN+rVV10 relaxation, perturbation theory with a field and Allen–Feldman sums in our DFT code (102 atoms): 1,170 s on 16 vCPUs (AMD EPYC)."]}